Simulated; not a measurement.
{"formula": "CsTeSe3", "space_group": "P2_1/c", "property": "point defect", "of": {"defect": "Se vacancy", "site": ["Se", "4e", 0.3469, 0.0059, 0.7095]}, "method": {"name": "r²SCAN+rVV10 supercell at one k-point, searched from several starting structures in PBEsol, corrected for its size, and set against HSE06's band edges", "program": "VASP 6.6.1, with our DFT code for the band edges and the permittivity, and pydefect 0.10.1 for the correction", "known_error": "Seven anion vacancies' levels were 0.6 eV from measured ones on average; formation energies were 0.5 eV off for Schottky and Frenkel pairs, nearly all in halides, and a like calculation of neutral oxygen vacancies was 0.8 eV off."}, "notes": ["Charges from +2 to −2 were calculated, in a supercell of 60 atoms whose images lie 10.1 Å apart. There, at one mean-value k-point, away from Γ, VASP relaxed 19 defect structures with PBEsol, and then, with r²SCAN+rVV10, the best at each charge that the defect held. A relaxation stops, often at its first step in the second functional, once it is predicted to gain under 4 meV more in the first or 8 meV in the second, and that gain is counted. One that runs out of steps may have up to 50 meV left. The size correction (after Kumagai and Oba) uses a static permittivity of 8 to 23 by axis. Of three sites it is on the one that is lowest at a charge of 0, by 0.00 and 0.02 eV in PBEsol. Its other charges were started only there, and on another site its levels may differ.", "The remaining notes are on the crystal's structure and ground state.", "Without spin–orbit coupling, a narrow gap in r²SCAN+rVV10 of a compound of Sb, Te, Hg or Tl can be too wide as well as too narrow."], "caution": "Some of these results are doubtful; see the notes after them.", "structure": {"cell": {"a": 7.44, "b": 6.756, "c": 13.426, "beta": 95.66}, "sites": [["Cs", "4e", 0.1384, 0.1104, 0.3568], ["Te", "4e", 0.3762, 0.5663, 0.6246], ["Se", "4e", 0.1151, 0.5975, 0.4678], ["Se", "4e", 0.3469, 0.0059, 0.7095], ["Se", "4e", 0.4528, 0.1982, 0.5798]], "relaxed_in": "r²SCAN+rVV10", "starting_structure": "a calculated one from the Materials Project"}, "values": {"host_band_gap_eV": 1.3, "stable_charges": [0, -2], "further_charges_may_be_stable": true, "transition_levels": [{"charges": "0/-2", "above_valence_band_eV": 0.69, "below_conduction_band_eV": 0.62}], "formation_energy_with_fermi_level_at_valence_band_top_eV": {"+2": 1.18, "0": 0.5, "-2": 1.87}, "formation_energy_with_fermi_level_in_mid_gap_eV": 0.5, "growth_for_these_energies": {"favours_the_defect": "most", "chemical_potentials_from_elements_at_0_K_eV": {"Se": -0.12}, "in_equilibrium_with": ["elemental Te", "solid Cs₂TeSe₄ (structure by analogy)"]}, "opposite_growth": {"chemical_potentials_from_elements_at_0_K_eV": {"Se": 0.0}, "in_equilibrium_with": ["elemental Se"], "adds_to_formation_energy_eV": 0.12}}, "ground_state": {"method": "r²SCAN+rVV10", "program": "our DFT code", "energy_above_hull_meV_per_atom": 0, "magnetic_order": "none"}, "notes_on_the_results": {"notes": ["Aligned by the mean electrostatic potential, HSE06's valence-band top lies 0.18 eV below r²SCAN+rVV10's, and its conduction-band bottom 0.24 eV above r²SCAN+rVV10's, whose gap is 0.89 eV with the supercell's settings. These values leave out spin–orbit coupling, which narrows the ground state's gap by 0.02 eV. Unless it is said below, a deep level stays put while those edges move, so its depth changes by that edge's shift.", "The level (0/−2) is where those two charges cross, but the charge −1 may be stable between them, since its hole might trap itself in so polar a crystal, and no distortion that would trap it was calculated. The charge of 0 may not be stable at all, since the state at a charge of −1 may lie lower. No positive state was found to be stable in the gap (though the crossing (+2/0) lies only 0.34 eV inside the valence band).", "At a charge of 0, one Se atom nearby moves 1.3 Å, to lie between two empty sites, and then has 2 Te at 2.62 to 3.11 Å. At a charge of −2, one Te atom nearby moves 2.3 Å, into the empty site, and then has 2 Se at 2.67 to 3.13 Å and 1 Te at 3.12 Å.", "At a charge of +2 it or the atoms near it can rearrange, but the best such structure that was found misses being stable by 0.68 eV where it comes nearest: its nearest Se (at first 2.37 Å away) moves about 0.8 Å outwards, and one Se and one Te have formed a bond of 2.61 Å.", "These further numbers aren't settled. A state at a charge of −1 isn't counted, since a carrier might trap itself more deeply. If it is counted, then by r²SCAN+rVV10's own states, at +2, 0, −1 and −2, the metastable (−1/−2) lies 0.38 eV above the valence-band top.", "With the Fermi level less than 0.37 eV below the conduction-band bottom its energy is below zero, so it would form until it had pushed the Fermi level back.", "At a charge of −2 it has in effect become Te on Se's site beside a vacancy of Te. No barrier to that change was calculated, so a plain vacancy may persist, with other levels. Only the nearest neighbours are listed, so longer bonds may be left out."]}, "run_times": {"this_property": ["Our DFT code, r²SCAN single point (20 atoms, 18 k-points): 13 s on 4 vCPUs (Intel Xeon 6975P-C).", "Our DFT code, r²SCAN single point (20 atoms, 60 k-points): 12 s on 16 vCPUs (AMD EPYC).", "Our DFT code, r²SCAN single point with band energies, 4 runs (20 atoms): from 16 s (18 k-points, bands at 10 k-points) to 97 s (18 k-points, bands at 26 k-points) on 4 vCPUs, summing to 4.0 min.", "Our DFT code, HSE06 single point with band energies (20 atoms, 24 k-points, bands at 3 k-points): 6.1 min on 32 vCPUs (Intel Xeon).", "Our DFT code, r²SCAN DFPT Γ-point phonons, permittivity and Born charges with their ground state (20 atoms, 36 k-points, further k-points of its own for the field's response): 4.0 min on 16 vCPUs (AMD EPYC).", "pydefect, finite-size charge corrections, 16 runs: 2 to 3 s each on 4 vCPUs (AMD EPYC), summing to 38 s.", "Its runs, timed or not, include those on the perfect crystal, and any on an element, but not those behind its hull of competing phases."]}}